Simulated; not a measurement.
{"formula": "Ba4AgO", "space_group": "Cmcm", "property": "plasma frequency and Fermi velocity", "method": {"name": "r²SCAN", "program": "The DFT code and BoltzTraP2 26.3.1", "known_error": "In our tests on 28 metals, its plasma frequencies missed the measured ones by 13% in the median and were mostly too high, most of all in the magnets Fe and FeSn, at 1.7 and 2.6 times the measured."}, "notes": ["BoltzTraP2 interpolated the bands from 508 irreducible k-points. The sums over the Fermi surface are at 300 K, without spin–orbit coupling. The plasma frequency is Drude's, unscreened. All electrons are taken to have one mean free path λ, which isn't calculated. Correlations that make electrons heavier are left out.", "These are the figures of the magnetic order that is given, and can change much with that order.", "The remaining notes are on the crystal's structure and ground state.", "r²SCAN can give a metal moments that are too large, or that the real one lacks, and can choose the wrong order."], "caution": "The crystal's structure or ground state is in some doubt; see the notes after the results.", "values": {"plasma_frequency_eV": 1.67, "rms_fermi_velocity_1e5_m_per_s": 2.6, "resistivity_times_mean_free_path_1e-16_ohm_m2": 49.4, "lowest_plasma_frequency_eV": 1.5, "highest_plasma_frequency_eV": 1.91, "resistivity_times_mean_free_path_along_best_axis_1e-16_ohm_m2": 39.5, "resistivity_times_mean_free_path_along_worst_axis_1e-16_ohm_m2": 57.4, "spin_polarisation_of_current_percent": -13}, "structure": {"cell": {"a": 10.648, "b": 9.407, "c": 10.772}, "sites": [["Ba", "8f", 0, 0.216, 0.0517], ["Ba", "8g", 0.1889, 0.5161, 0.25], ["Ag", "4c", 0, 0.8943, 0.25], ["O", "4c", 0, 0.3587, 0.25]], "relaxed_in": "r²SCAN", "starting_structure": "a calculated one from the Alexandria database"}, "ground_state": {"method": "r²SCAN", "program": "dft", "energy_above_hull_meV_per_atom": 32, "magnetic_order": "ferromagnetic", "kind_of_order_is_decided_in_this_method": false}, "notes_on_the_results": {"notes": ["The plasma frequency is 1.91 eV along b, 1.55 along c and 1.50 along a, with a root mean square of 1.67.", "The resistivity times λ is 39.5 × 10⁻¹⁶ Ω m² along b, 55.5 along c and 57.4 along a, with a harmonic mean of 49.4.", "The mean plasma frequency is 1.10 eV for the majority spin and 1.25 eV for the minority spin, which add in squares. In these sums the two spins have 0.34 and 0.37 states per eV and atom, with root-mean-square velocities of 2.48 and 2.70 × 10⁵ m/s. With one relaxation time, the current's spin polarisation is 13%, in favour of the minority spin.", "The remaining notes are on the crystal's structure and ground state.", "The magnetic order is undecided, since a rougher run with opposed spins, which are slight within the atomic spheres, ended near or below parallel spins and wasn't followed up."]}, "run_times": {"this_property": ["r²SCAN single point with band energies, 7 runs (12 atoms, 192 k-points, spin-polarised): from 80 s (bands at 32 k-points) to 2.5 min (bands at 508 k-points) on 16 vCPUs (AMD EPYC), summing to 13 min.", "BoltzTraP2, band interpolation and Boltzmann transport, 4 runs (12 atoms, 14 bands): from 3 s (32 irreducible k-points) to 4 s (508 irreducible k-points) on 4 vCPUs (AMD EPYC), summing to 14 s.", "Together these used 3.6 vCPU-hours."]}}